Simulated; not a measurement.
{"material": "Pd(111) on CaF₂(111) (fluorite structure)", "family": "metal films on oxides and halides", "design": {"metal": "Pd(111)", "substrate": "CaF2(111)"}, "interface": "Pd(111) on CaF₂(111) (fluorite structure)", "metal_structure": "fcc", "model": "A clean film on a clean face, at 0 K. It is strained to a common cell with at least six of its atoms to a layer, and never to a smaller one or a multiple of that, even where the two lattices match, so it usually meets the face at many different sites. The work of adhesion is the work to part them, or twice the metal's surface energy if that is less. The contact angle follows from it by the Young–Dupré equation.", "method": "r²SCAN+rVV10 with PAW at 450 eV, in the DFT code. The learned potential PET-MAD searched for the face's reconstruction and the film's placing, and DFT relaxed the lowest that it found, with the ceramic's lower half held and the film's outer layers rigid. There is no dipole correction. Each material's crystal and surface energy, and an insulator's band edges, were calculated once beforehand, and aren't among this design's timed runs.", "check_against_measurements": {"summary": "The work of adhesion was compared with published wetting, mostly read at second hand (Harding 1970, Ogino 1973, Li 1992, Gladkikh 2015, and others). Nearly all is of liquid drops, whose works were divided by 0.78, the median ratio of the liquids' measured tensions to the calculated surface energies. On 46 pairs, changes were 0.73 J/m² off, against 0.84 for predicting none, but changes of substrate alone were no better than predicting none, and Fe, Co and Ni on silica came out about 1 J/m² too low. So the least change is supported only for a change of metal. A single contact angle, fitted to all pairs, does better, at 0.60. Pairs that reacted in the laboratory were left out, though some are allowed here, such as Ti on MgO. The angle was not scored, and the height and the barrier are unchecked. Three pairs that were found later, on Y₂O₃ and BaTiO₃, were missed by 0.4 to 0.6 J/m², and leave those figures nearly as they are. Only 16 of the listed crystals were compared, so the rest are unchecked, as are films of Sb, Bi and compounds.", "properties": {"work of adhesion": {"bar": "missed, with an error in a change of 0.73 J/m² where at most 0.45 was allowed, and 73% of signs right where 80% were needed", "least_change_taken_as_resolved": "0.8 J/m²"}}, "failed": {"a work of adhesion's change between two substrates": "an error in a change of 0.68 J/m², against a bar of 0.45 and 0.60 for predicting no change"}}, "work_of_adhesion_J_per_m2": 0.56, "work_to_part_J_per_m2": 0.56, "work_to_part_before_sides_relax_J_per_m2": 0.58, "work_to_part_by_PET_MAD_J_per_m2": 0.38, "given_back_as_sides_relax_J_per_m2": {"film": 0.01, "ceramic": 0.01}, "contact_angle_degrees": 135, "metal_surface_energy_J_per_m2": 1.89, "ceramic_surface_energy_mean_of_both_faces_J_per_m2": 0.6, "first_layer_above_highest_ceramic_atom_angstrom": 2.44, "first_layer_to_nearest_ceramic_atom": {"Pd–F": {"least_angstrom": 2.42, "mean_angstrom": 2.83, "film_atoms": 13, "film_atoms_near_the_least": 4, "near_means_within_angstrom": 0.35}, "Pd–Ca": {"least_angstrom": 3.29, "mean_angstrom": 3.54, "film_atoms": 13, "film_atoms_near_the_least": 9, "near_means_within_angstrom": 0.35}}, "in_the_top_angstrom_of_a_cell_of_the_bare_face": "1 F and 1 Ca", "area_angstrom2": 88.9, "film_principal_strains": [0.0213, 0.0213], "angle_as_laid_between_film_shortest_in_plane_bond_and_face_shortest_repeat_degrees": 5.2, "k_mesh": [3, 3, 1], "electron_barrier_with_HSE06_edges_eV": 4.48, "ceramic_HSE06_gap_on_its_mesh_eV": 9.53, "barrier_range_over_the_middle_atoms_eV": 0.08, "barrier_definition": "The bulk's HSE06 conduction edge, lined up on the electrostatic potential at the slab's middle atoms, less the slab's r²SCAN+rVV10 Fermi level. The range is the span of those atoms' line-ups. That span is between single sites of a thin, relaxed slab, and isn't the mean's error. In 173 test designs the innermost atoms alone moved the mean by at most about 0.25 eV.", "bulk_HSE06_and_r2SCAN_edges_seconds_on_16_CPUs": 4, "structure_relaxed_by_PET_MAD": {"cell_angstrom": [[-9.574, 3.317, 0.0], [-7.66, -6.633, 0.0], [0.0, 0.0, 28.012]], "elements": ["F", "F", "F", "F", "F", "F", "F", "Ca", "Ca", "Ca", "Ca", "Ca", "Ca", "Ca", "F", "F", "F", "F", "F", "F", "F", "F", "F", "F", "F", "F", "F", "F", "Ca", "Ca", "Ca", "Ca", "Ca", "Ca", "Ca", "F", "F", "F", "F", "F", "F", "F", "F", "F", "F", "F", "F", "F", "F", "Ca", "Ca", "Ca", "Ca", "Ca", "Ca", "Ca", "F", "F", "F", "F", "F", "F", "F", "Pd", "Pd", "Pd", "Pd", "Pd", "Pd", "Pd", "Pd", "Pd", "Pd", "Pd", "Pd", "Pd", "Pd", "Pd", "Pd", "Pd", "Pd", "Pd", "Pd", "Pd", "Pd", "Pd", "Pd", "Pd", "Pd", "Pd", "Pd", "Pd", "Pd", "Pd", "Pd", "Pd", "Pd", "Pd", "Pd", "Pd", "Pd", "Pd", "Pd", "Pd", "Pd", "Pd", "Pd", "Pd", "Pd", "Pd", "Pd", "Pd", "Pd", "Pd", "Pd"], "positions_angstrom": [[-9.57, -1.105, 5.5], [-7.655, 2.212, 5.5], [-5.74, -1.105, 5.5], [-11.485, -4.422, 5.5], [-1.91, -1.105, 5.5], [-7.655, -4.422, 5.5], [-13.4, -1.105, 5.5], [-11.488, -2.213, 6.313], [-9.573, 1.104, 6.313], [-7.658, -2.213, 6.313], [-5.743, 1.104, 6.313], [-3.828, -2.213, 6.313], [-9.573, -5.53, 6.313], [-15.318, -2.213, 6.313], [-13.402, -3.317, 7.116], [-11.487, -0.0, 7.116], [-9.572, -3.317, 7.116], [-7.657, -0.0, 7.116], [-5.742, -3.317, 7.116], [-3.827, -0.0, 7.116], [-17.232, -3.317, 7.116], [-11.489, -2.211, 8.659], [-9.574, 1.105, 8.659], [-7.659, -2.211, 8.659], [-5.744, 1.105, 8.659], [-3.829, -2.211, 8.659], [-9.574, -5.528, 8.659], [-15.319, -2.211, 8.659], [-13.404, -3.317, 9.454], [-11.489, 0.0, 9.454], [-9.574, -3.317, 9.454], [-7.66, 0.0, 9.454], [-5.745, -3.317, 9.454], [-3.83, 0.0, 9.454], [0.0, 0.0, 9.454], [-9.573, -1.107, 10.288], [-7.658, 2.203, 10.284], [-5.745, -1.101, 10.3], [-11.494, -4.42, 10.288], [-1.921, -1.104, 10.283], [-7.656, -4.418, 10.278], [-13.4, -1.1, 10.286], [-13.418, -3.298, 11.849], [-11.475, 0.003, 11.853], [-9.577, -3.323, 11.849], [-7.676, -0.015, 11.874], [-5.734, -3.322, 11.858], [-3.826, 0.015, 11.867], [-9.576, 3.319, 11.836], [-9.58, -1.118, 12.621], [-7.663, 2.205, 12.6], [-5.742, -1.104, 12.638], [-11.507, -4.408, 12.617], [-1.921, -1.101, 12.602], [-7.656, -4.422, 12.588], [-13.392, -1.097, 12.617], [-11.487, -2.213, 13.461], [-9.593, 1.149, 13.49], [-7.656, -2.264, 13.483], [-5.769, 1.132, 13.45], [-3.807, -2.204, 13.465], [-9.542, -5.521, 13.481], [-15.348, -2.226, 13.481], [-21.418, -1.973, 15.897], [-24.183, -1.72, 15.87], [-17.417, -4.794, 15.79], [-25.821, -4.0, 15.901], [-20.25, -4.525, 15.864], [-19.059, -7.069, 15.877], [-19.8, 0.337, 15.862], [-23.029, -4.253, 15.941], [-21.855, -6.791, 15.875], [-13.007, -2.732, 15.871], [-24.654, -6.517, 15.822], [-15.794, -2.459, 15.781], [-18.632, -2.225, 15.78], [-21.266, -0.343, 18.095], [-14.5, -3.392, 18.065], [-17.289, -3.148, 17.996], [-16.109, -5.686, 18.078], [-20.077, -2.903, 18.071], [-18.898, -5.443, 18.069], [-27.31, -4.682, 18.095], [-22.887, -2.631, 18.116], [-21.703, -5.196, 18.11], [-20.537, -7.741, 18.092], [-24.517, -4.941, 18.107], [-15.687, -0.852, 18.051], [-18.47, -0.609, 18.047], [-11.546, -2.041, 20.265], [-14.345, -1.786, 20.265], [-17.144, -1.531, 20.265], [-15.965, -4.082, 20.265], [-19.942, -1.276, 20.265], [-18.764, -3.827, 20.265], [-17.586, -6.379, 20.265], [-22.741, -1.021, 20.265], [-21.563, -3.572, 20.265], [-20.384, -6.124, 20.265], [-24.362, -3.317, 20.265], [-23.183, -5.868, 20.265], [-25.982, -5.613, 20.265], [-21.415, -1.956, 22.512], [-24.214, -1.701, 22.512], [-17.438, -4.763, 22.512], [-25.834, -3.997, 22.512], [-20.237, -4.508, 22.512], [-19.059, -7.059, 22.512], [-19.795, 0.34, 22.512], [-23.036, -4.253, 22.512], [-21.857, -6.804, 22.512], [-13.019, -2.722, 22.512], [-24.656, -6.549, 22.512], [-15.818, -2.467, 22.512], [-18.617, -2.212, 22.512]]}, "structure_relaxed_by_DFT": {"cell_angstrom": [[-9.574, 3.317, 0.0], [-7.66, -6.633, 0.0], [0.0, 0.0, 28.012]], "elements": ["F", "F", "F", "F", "F", "F", "F", "Ca", "Ca", "Ca", "Ca", "Ca", "Ca", "Ca", "F", "F", "F", "F", "F", "F", "F", "F", "F", "F", "F", "F", "F", "F", "Ca", "Ca", "Ca", "Ca", "Ca", "Ca", "Ca", "F", "F", "F", "F", "F", "F", "F", "F", "F", "F", "F", "F", "F", "F", "Ca", "Ca", "Ca", "Ca", "Ca", "Ca", "Ca", "F", "F", "F", "F", "F", "F", "F", "Pd", "Pd", "Pd", "Pd", "Pd", "Pd", "Pd", "Pd", "Pd", "Pd", "Pd", "Pd", "Pd", "Pd", "Pd", "Pd", "Pd", "Pd", "Pd", "Pd", "Pd", "Pd", "Pd", "Pd", "Pd", "Pd", "Pd", "Pd", "Pd", "Pd", "Pd", "Pd", "Pd", "Pd", "Pd", "Pd", "Pd", "Pd", "Pd", "Pd", "Pd", "Pd", "Pd", "Pd", "Pd", "Pd", "Pd", "Pd", "Pd", "Pd", "Pd", "Pd"], "positions_angstrom": [[-9.57, -1.105, 5.5], [-7.655, 2.212, 5.5], [-5.74, -1.105, 5.5], [-11.485, -4.422, 5.5], [-1.91, -1.105, 5.5], [-7.655, -4.422, 5.5], [-13.4, -1.105, 5.5], [-11.488, -2.213, 6.313], [-9.573, 1.104, 6.313], [-7.658, -2.213, 6.313], [-5.743, 1.104, 6.313], [-3.828, -2.213, 6.313], [-9.573, -5.53, 6.313], [-15.318, -2.213, 6.313], [-13.402, -3.317, 7.116], [-11.487, -0.0, 7.116], [-9.572, -3.317, 7.116], [-7.657, -0.0, 7.116], [-5.742, -3.317, 7.116], [-3.827, -0.0, 7.116], [-17.232, -3.317, 7.116], [-11.489, -2.211, 8.659], [-9.574, 1.105, 8.659], [-7.659, -2.211, 8.659], [-5.744, 1.105, 8.659], [-3.829, -2.211, 8.659], [-9.574, -5.528, 8.659], [-15.319, -2.211, 8.659], [-13.404, -3.317, 9.454], [-11.489, 0.0, 9.454], [-9.574, -3.317, 9.454], [-7.66, 0.0, 9.454], [-5.745, -3.317, 9.454], [-3.83, 0.0, 9.454], [0.0, 0.0, 9.454], [-9.574, -1.11, 10.251], [-7.659, 2.207, 10.246], [-5.744, -1.104, 10.258], [-11.495, -4.42, 10.25], [-1.917, -1.106, 10.245], [-7.659, -4.421, 10.241], [-13.4, -1.102, 10.249], [-13.419, -3.302, 11.799], [-11.477, 0.002, 11.801], [-9.576, -3.328, 11.798], [-7.677, -0.006, 11.807], [-5.74, -3.332, 11.799], [-3.818, 0.013, 11.804], [-9.577, 3.319, 11.788], [-9.576, -1.112, 12.598], [-7.662, 2.206, 12.579], [-5.744, -1.106, 12.597], [-11.498, -4.416, 12.592], [-1.92, -1.105, 12.581], [-7.658, -4.422, 12.571], [-13.398, -1.102, 12.593], [-11.488, -2.215, 13.335], [-9.585, 1.137, 13.369], [-7.655, -2.237, 13.344], [-5.756, 1.116, 13.323], [-3.824, -2.207, 13.33], [-9.548, -5.526, 13.374], [-15.344, -2.226, 13.375], [-21.426, -1.963, 15.842], [-24.199, -1.713, 15.827], [-17.426, -4.788, 15.756], [-25.827, -4.006, 15.847], [-20.246, -4.517, 15.82], [-19.056, -7.065, 15.827], [-19.803, 0.34, 15.815], [-23.033, -4.252, 15.877], [-21.85, -6.792, 15.83], [-13.014, -2.722, 15.824], [-24.656, -6.528, 15.791], [-15.801, -2.457, 15.744], [-18.637, -2.216, 15.744], [-21.269, -0.34, 18.036], [-14.505, -3.391, 18.015], [-17.288, -3.147, 17.959], [-16.115, -5.691, 18.026], [-20.074, -2.894, 18.02], [-18.893, -5.438, 18.017], [-27.308, -4.687, 18.036], [-22.89, -2.631, 18.055], [-21.698, -5.192, 18.05], [-20.531, -7.738, 18.034], [-24.513, -4.948, 18.048], [-15.68, -0.859, 18.006], [-18.468, -0.614, 18.001], [-11.545, -2.043, 20.202], [-14.344, -1.788, 20.202], [-17.142, -1.533, 20.202], [-15.964, -4.084, 20.202], [-19.941, -1.278, 20.202], [-18.763, -3.829, 20.202], [-17.584, -6.38, 20.202], [-22.74, -1.023, 20.202], [-21.561, -3.574, 20.202], [-20.383, -6.125, 20.202], [-24.36, -3.319, 20.202], [-23.182, -5.87, 20.202], [-25.98, -5.615, 20.202], [-21.414, -1.958, 22.448], [-24.213, -1.703, 22.448], [-17.437, -4.764, 22.448], [-25.833, -3.999, 22.448], [-20.236, -4.509, 22.448], [-19.057, -7.061, 22.448], [-19.794, 0.338, 22.448], [-23.034, -4.254, 22.448], [-21.856, -6.806, 22.448], [-13.018, -2.724, 22.448], [-24.655, -6.55, 22.448], [-15.817, -2.468, 22.448], [-18.615, -2.213, 22.448]]}, "run_times": ["search of a film's placings with PET-MAD (115 atoms): 48 s on 16 vCPUs (AMD EPYC).", "r²SCAN+rVV10 relaxation of a slab, 5 runs (52 to 115 atoms): 26 to 656 s each on 16 vCPUs (AMD EPYC, Intel Xeon).", "r²SCAN+rVV10 levels of a slab (115 atoms): 151 s on 16 vCPUs (Intel Xeon)."]}